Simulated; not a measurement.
{"formula": "ZrCoSb", "space_group": "F-43m", "property": "the elastic constants, and the bulk, shear and Young's moduli", "method": {"name": "small strains, starting from the crystal as relaxed in r²SCAN", "program": "VASP 6.6.1", "run_in": "r²SCAN", "as_run": ["VASP strained the relaxed crystal, in r²SCAN."], "in_general": "The cell is strained slightly along each independent direction, its atoms are relaxed, and the elastic constants are read from the stresses, in the ground state's own method and magnetic order. The moduli are Hill's means for a dense polycrystal at 0 K. They say how a perfect crystal gives at first, and nothing of when it yields or breaks. Our DFT code, VASP or ABINIT gives the forces and stresses, and our own scripts fit the constants to them. Outside our DFT code they also relax the atoms, and they correct VASP's stress for its cutoff."}, "notes": ["VASP strained the relaxed crystal, in r²SCAN."], "structure": {"cell": {"a": 6.065}, "sites": [["Zr", "4a", 0, 0, 0], ["Co", "4c", 0.25, 0.25, 0.25], ["Sb", "4b", 0.5, 0.5, 0.5]], "relaxed_in": "r²SCAN", "starting_structure": "a calculated one from the Open Quantum Materials Database"}, "values": {"bulk_modulus_in_GPa": 146, "shear_modulus_in_GPa": 86, "Young's_modulus_in_GPa": 216}, "notes_on_the_results": {"notes": ["Elastic constants in GPa (atoms relaxed under strains of about 1%): C₁₁ = 293, C₁₂ = 72.2, C₄₄ = 72.9.", "A polycrystal, by Hill's mean: bulk modulus 146 GPa, shear modulus 86.1 GPa, Young's modulus 216 GPa, Poisson's ratio 0.25."]}, "run_times": {"this_calculation": ["The learned potential PET-OMat, finite-difference Hessian to precondition DFT's relaxation, 2 runs (3 atoms): 9 s each on 4 vCPUs (Intel Xeon).", "VASP, r²SCAN relaxation in a fixed cell for the elastic constants, 2 runs (3 atoms, 7×7×7 k-mesh, 2 steps): 2.2 to 2.3 min each on 4 vCPUs (Intel Xeon).", "Together these used 19 vCPU-minutes."]}}